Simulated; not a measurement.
{"formula": "CrP", "space_group": "P6_3/mmc", "property": "plasma frequency and Fermi velocity", "method": {"name": "r²SCAN", "program": "The DFT code and BoltzTraP2 26.3.1", "known_error": "In our tests on 28 metals, its plasma frequencies missed the measured ones by 13% in the median and were mostly too high, most of all in the magnets Fe and FeSn, at 1.7 and 2.6 times the measured."}, "notes": ["BoltzTraP2 interpolated the bands from 744 irreducible k-points. The sums over the Fermi surface are at 300 K, without spin–orbit coupling. The plasma frequency is Drude's, unscreened. All electrons are taken to have one mean free path λ, which isn't calculated. Correlations that make electrons heavier are left out.", "These are the figures of the magnetic order that is given, and can change much with that order.", "The remaining notes are on the crystal's structure and ground state.", "r²SCAN puts the magnetic metals Cr, Fe and Co too low in energy beside many of their compounds, so one that has been made can seem unstable, most of all where that element is among its competing phases.", "A non-collinear magnetic order, of which none was calculated, may be lower.", "r²SCAN can give a metal moments that are too large, or that the real one lacks, and can choose the wrong order."], "caution": "The crystal's structure or ground state is in some doubt; see the notes after the results.", "structure": {"cell": {"a": 3.45, "c": 5.646}, "sites": [["Cr", "2a", 0, 0, 0], ["P", "2c", "1/3", "2/3", 0.25]], "relaxed_in": "r²SCAN", "starting_structure": "a guess, made by putting other elements into another crystal's structure, and relaxing or resizing it with learned potentials"}, "values": {"plasma_frequency_eV": 2.79, "rms_fermi_velocity_1e5_m_per_s": 3.12, "resistivity_times_mean_free_path_1e-16_ohm_m2": 23.8, "lowest_plasma_frequency_eV": 2.22, "highest_plasma_frequency_eV": 3.68, "resistivity_times_mean_free_path_along_best_axis_1e-16_ohm_m2": 12.3, "resistivity_times_mean_free_path_along_worst_axis_1e-16_ohm_m2": 44.5}, "ground_state": {"method": "r²SCAN", "program": "dft", "energy_above_hull_meV_per_atom": 10, "magnetic_order": "antiferromagnetic"}, "notes_on_the_results": {"notes": ["The plasma frequency is 2.22 eV in the ab plane and 3.68 along c, with a root mean square of 2.79. On their own k-mesh, these sums have 0.45 states per eV and atom at the Fermi level.", "The resistivity times λ is 44.5 × 10⁻¹⁶ Ω m² in the ab plane and 12.3 along c, with a harmonic mean of 23.8.", "The remaining notes are on the crystal's structure and ground state.", "The crystal lies 10 meV per atom above another structure of this formula, one from the Materials Project in space group Pnma.", "In its magnetic order, a distortion strains the crystal by up to 2.8% and shifts atoms by up to 0.05 Å, which is averaged out in the structure that is given."]}, "run_times": {"this_property": ["r²SCAN single point with band energies, 5 runs (8 atoms, 720 k-points, spin-polarised): from 11 s (bands at 287 k-points) to 37 s (bands at 744 k-points) on 16 vCPUs (Intel Xeon), summing to 97 s.", "BoltzTraP2, band interpolation and Boltzmann transport, 3 runs (8 atoms, 10 bands): from 7 s (120 irreducible k-points) to 9 s (744 irreducible k-points) on 4 vCPUs (AMD EPYC), summing to 24 s.", "Together these used 27 vCPU-minutes."]}}